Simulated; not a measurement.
{"formula": "Ga2GeSb", "space_group": "I-42d", "property": "relaxed structure and formation energy", "method": {"name": "r²SCAN+rVV10", "program": "dft"}, "notes": ["A learned potential took the relaxation's first steps, and DFT finished it. No distortion of lower symmetry was looked for, except any that an order of spins or orbitals brings, so the crystal may be unstable against one.", "The values with spin–orbit coupling rest on a further run, with no atom moved. All the others leave it out.", "The hull is built from a list of measured and predicted phases of these elements, in the same method. Most of those were relaxed by a learned potential and then loosely by DFT, which in a few left the potential's cell as it was.", "The states at the Fermi level are averaged over about 0.1 eV.", "Our list of phases has no other structure of this formula, so none was compared."], "values": {"formation_energy_eV_per_atom": -0.012, "energy_above_hull_meV_per_atom": 92, "cohesive_energy_eV_per_atom": 3.24, "band_gap_eV": 0.0, "states_at_fermi_level_per_eV_per_atom": 0.48, "unenhanced_sommerfeld_coefficient_mJ_per_K2_per_mol_of_atoms": 1.13, "density_g_per_cm3": 5.45, "volume_Å3_per_atom": 25.45, "magnetic_order": "none", "formation_energy_with_spin_orbit_eV_per_atom": -0.014, "band_gap_with_spin_orbit_eV": 0.0, "states_at_fermi_level_with_spin_orbit_per_eV_per_atom": 0.45, "dimensions_of_bonding": 3, "is_polar": false, "nearest_neighbours_Å": {"Ga–Ge": 2.45, "Ga–Sb": 2.65}, "neighbours": {"Ga": "2 Ge at 2.45 Å and 2 Sb at 2.65 Å", "Ge": "4 Ga at 2.45 Å [tetrahedron]", "Sb": "4 Ga at 2.65 Å [tetrahedron]"}, "shortest_distances_of_other_pairs_Å": {"Ga–Ga": 3.93}, "lowest_mixture_of_other_formulas": [{"formula": "GaSb", "space_group": "F-43m", "share_of_atoms": 0.5, "formation_energy_eV_per_atom": -0.206, "structure_is_from": "the Materials Project"}, {"formula": "Ga", "share_of_atoms": 0.25}, {"formula": "Ge", "share_of_atoms": 0.25}], "energy_above_that_mixture_meV_per_atom": 92}, "structure": {"cell": {"a": 5.89, "c": 11.739}, "sites": [["Ga", "8d", 0.2208, 0.25, 0.125], ["Ge", "4a", 0, 0, 0], ["Sb", "4b", 0, 0, 0.5]], "relaxed_in": "r²SCAN+rVV10", "before_relaxation": {"source": "a calculated one from the Alexandria database", "space_group": "I-42d", "cell": {"a": 6.017, "c": 11.884}, "sites": [["Ga", "8d", 0.2218, 0.25, 0.125], ["Ge", "4a", 0, 0, 0], ["Sb", "4b", 0, 0, 0.5]]}}, "notes_on_the_results": {"notes": ["The formation energy is relative to α-Ga, diamond Ge and rhombohedral Sb.", "No lower state came from starting with parallel or opposed spins."], "on_the_method": {"known_error": "On compounds with a large volume per atom in our tests, it missed measured formation enthalpies by 0.06 eV per atom and volumes by 1.7% on average. Its competing phases and elements may have used any of our builds. Put on one zero, their energies agreed within 0.13 meV per atom in nine of ten, but about one magnetic run in fifty ended in another state."}}, "run_times": {"relaxation_and_ground_state": ["The learned potential PET-MAD, first guess at the structure, which DFT may not use (8 atoms): 14 s on 4 vCPUs (AMD EPYC).", "r²SCAN+rVV10 single point, 8 runs (8 atoms): from 5 s (144 k-points, light settings) to 12 s (147 k-points, spin-polarised, light settings) on 4 vCPUs, summing to 76 s.", "r²SCAN+rVV10 single point, 4 runs (16 atoms, spin-polarised, light settings): from 11 s (72 k-points) to 14 s (108 k-points) on 16 vCPUs (AMD EPYC), summing to 50 s.", "r²SCAN+rVV10 relaxation, 2 runs (8 atoms, 5 steps): 10 s (200 k-points) and 14 s (432 k-points) on 16 vCPUs (AMD EPYC).", "r²SCAN+rVV10 single point with band energies (8 atoms, 245 k-points, bands at 105 k-points): 9 s on 16 vCPUs (AMD EPYC).", "r²SCAN+rVV10 single point with density of states (8 atoms, 5×5×5 k-mesh, 10×10×10 k-mesh for the density of states): 9 s on 16 vCPUs (AMD EPYC).", "r²SCAN+rVV10+SOC single point with density of states (8 atoms, 5×5×5 k-mesh, 10×10×10 k-mesh for the density of states): 21 s on 16 vCPUs (AMD EPYC).", "Together these used 36 vCPU-minutes."]}}